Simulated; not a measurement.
{"formula": "CaYAuSe3", "space_group": "P2_1/m", "property": "band gap", "method": {"name": "HSE06, without phonons or spin–orbit coupling, but for the values that name the coupling", "program": "dft", "known_error": "In our tests on 27 semiconductors to which it gave under 1 eV, HSE06 missed the measured gap by 0.2 eV on average."}, "notes": ["The change that spin–orbit coupling makes to the gap is from HSE06 made self-consistent with it."], "caution": "Some of these results are doubtful; see the notes after them.", "structure": {"cell": {"a": 7.843, "b": 4.037, "c": 9.672, "beta": 104.92}, "sites": [["Ca", "2e", 0.2387, 0.25, 0.2826], ["Y", "2e", 0.6873, 0.25, 0.1706], ["Au", "2e", 0.1204, 0.25, 0.5777], ["Se", "2e", 0.0547, 0.25, 0.8313], ["Se", "2e", 0.5824, 0.25, 0.8619], ["Se", "2e", 0.6848, 0.25, 0.471]], "relaxed_in": "r²SCAN", "starting_structure": "a calculated one from the Open Quantum Materials Database"}, "values": {"band_gap_eV": 0.46, "gap_type": "direct", "valence_top_at": "Γ", "conduction_bottom_at": "Γ", "least_direct_gap_eV": 0.46, "band_gap_with_spin_orbit_eV": 0.42, "least_direct_gap_with_spin_orbit_eV": 0.42}, "ground_state": {"method": "r²SCAN", "program": "dft", "energy_above_hull_meV_per_atom": 67, "band_gap_eV": 0.0, "band_gap_with_spin_orbit_eV": 0.0, "magnetic_order": "none"}, "notes_on_the_results": {"notes": ["In so narrow a gap the coupling may have inverted the bands, which this calculation doesn't check.", "The remaining notes are on the crystal's structure and ground state.", "The ground state's bands, in r²SCAN, touch or overlap only slightly, and that functional can close a real gap."]}, "run_times": {"this_property": ["HSE06 single point with band energies, 6 runs (12 atoms): from 14 s (36 k-points, bands at 1 k-point) to 33 s (48 k-points, bands at 2 k-points) on 16 vCPUs (AMD EPYC), summing to 2.5 min.", "HSE06+SOC single point (12 atoms, 36 k-points): 2.0 min on 16 vCPUs (AMD EPYC).", "HSE06+SOC single point with band energies (12 atoms, 36 k-points, bands at 5 k-points): 2.9 min on 32 vCPUs (AMD EPYC).", "Together these used 2.7 vCPU-hours."]}}